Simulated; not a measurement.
{"formula": "Hf3Mo2Zn", "space_group": "Cmmm", "property": "relaxed structure and formation energy", "method": {"name": "r²SCAN", "program": "dft", "known_error": "On alloys and other crystals with few anions or none in our tests, it missed measured formation enthalpies by 0.05 eV per atom and volumes by 1.5% on average. Its competing phases and elements may have used any of our builds. Put on one zero, their energies agreed within 0.13 meV per atom in nine of ten, but about one magnetic run in fifty ended in another state."}, "notes": ["A learned potential took the relaxation's first steps, and DFT finished it. No distortion of lower symmetry was looked for, except any that an order of spins or orbitals brings, so the crystal may be unstable against one.", "The values with spin–orbit coupling rest on a further run, with no atom moved. All the others leave it out.", "The hull is built from a list of measured and predicted phases of these elements, in the same method. Most of those were relaxed by a learned potential and then loosely by DFT, which in a few left the potential's cell as it was.", "In our tests the cohesive energies of 22 transition metals missed by 0.4 eV per atom on average, and a compound carries its elements' errors in proportion.", "The states at the Fermi level are averaged over about 0.1 eV.", "A label such as Hf1 counts that element's sites, in the structure's order.", "The formation energy is relative to hcp Hf, bcc Mo and hcp Zn.", "Our list of phases has no other structure of this formula, so none was compared."], "values": {"formation_energy_eV_per_atom": -0.103, "energy_above_hull_meV_per_atom": 81, "cohesive_energy_eV_per_atom": 5.41, "band_gap_eV": 0.0, "states_at_fermi_level_per_eV_per_atom": 0.83, "unenhanced_sommerfeld_coefficient_mJ_per_K2_per_mol_of_atoms": 1.95, "density_g_per_cm3": 12.12, "volume_Å3_per_atom": 18.1, "magnetic_order": "none", "formation_energy_with_spin_orbit_eV_per_atom": -0.108, "band_gap_with_spin_orbit_eV": 0.0, "states_at_fermi_level_with_spin_orbit_per_eV_per_atom": 0.84, "dimensions_of_bonding": 3, "is_polar": false, "nearest_neighbours_Å": {"Hf–Mo": 2.8, "Hf–Zn": 2.89}, "neighbours": {"Hf1": "4 Mo at 2.80 Å, 4 Zn at 2.89 Å and 6 Hf (4 at 3.32 and 2 at 3.40 Å)", "Hf2": "6 Mo (2 at 2.83 and 4 at 2.89 Å), 2 Zn at 2.91 Å and 6 Hf (2 at 3.15, 2 at 3.32 and 2 at 3.40 Å)", "Mo": "8 Hf (2 at 2.80, 2 at 2.83 and 4 at 2.89 Å), 2 Zn at 3.23 Å and 4 Mo (2 at 3.35 and 2 at 3.40 Å)", "Zn": "8 Hf (4 at 2.89 and 4 at 2.91 Å) and 4 Mo at 3.23 Å"}, "shortest_distances_of_other_pairs_Å": {"Zn–Zn": 3.4}, "lowest_mixture_of_other_formulas": [{"formula": "HfMo2", "space_group": "Fd-3m", "share_of_atoms": 0.5, "formation_energy_eV_per_atom": -0.166, "structure_is_from": "the Materials Project"}, {"formula": "Hf2Zn", "space_group": "I4/mmm", "share_of_atoms": 0.5, "formation_energy_eV_per_atom": -0.202, "structure_is_from": "the Materials Project"}], "energy_above_that_mixture_meV_per_atom": 81}, "structure": {"cell": {"a": 4.667, "b": 13.699, "c": 3.398}, "sites": [["Hf", "2a", 0, 0, 0], ["Hf", "4i", 0, 0.3275, 0], ["Mo", "4j", 0, 0.1625, 0.5], ["Zn", "2c", 0.5, 0, 0.5]], "relaxed_in": "r²SCAN", "before_relaxation": {"source": "a calculated one from the Alexandria database", "space_group": "Cmmm", "cell": {"a": 4.689, "b": 13.78, "c": 3.403}, "sites": [["Hf", "2a", 0, 0, 0], ["Hf", "4i", 0, 0.3277, 0], ["Mo", "4j", 0, 0.163, 0.5], ["Zn", "2c", 0.5, 0, 0.5]]}}, "notes_on_the_results": {"notes": ["No lower state came from starting with parallel or opposed spins."]}, "run_times": {"relaxation_and_ground_state": ["The learned potential PET-MAD, first guess at the structure, which DFT may not use (6 atoms): 12 s on 4 vCPUs (AMD EPYC).", "r²SCAN single point, 15 runs: from 8 s (6 atoms, 288 k-points, light settings) to 36 s (12 atoms, 144 k-points, spin-polarised, light settings) on 4 vCPUs (AMD EPYC), summing to 4.9 min.", "r²SCAN single point (12 atoms, 144 k-points, spin-polarised, light settings): 15 s on 16 vCPUs (AMD EPYC).", "r²SCAN relaxation (6 atoms, 336 k-points, 5 steps): 19 s on 4 vCPUs (AMD EPYC).", "r²SCAN relaxation (6 atoms, 864 k-points, 4 steps): 11 s on 16 vCPUs (AMD EPYC).", "r²SCAN single point with band energies (6 atoms, 384 k-points, bands at 318 k-points): 9 s on 16 vCPUs (AMD EPYC).", "r²SCAN single point with density of states (6 atoms, 243 k-points, 1,944-point k-mesh for the density of states): 17 s on 4 vCPUs (AMD EPYC).", "r²SCAN+SOC single point with density of states (6 atoms, 243 k-points, 1,944-point k-mesh for the density of states): 26 s on 16 vCPUs (AMD EPYC).", "Together these used 39 vCPU-minutes."]}}